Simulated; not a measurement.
{"formula": "La2Ru2Al3", "space_group": "C2/m", "property": "plasma frequency and Fermi velocity", "method": {"name": "r²SCAN", "program": "The DFT code and BoltzTraP2 26.3.1", "known_error": "In our tests on 28 metals, its plasma frequencies missed the measured ones by 13% in the median and were mostly too high, most of all in the magnets Fe and FeSn, at 1.7 and 2.6 times the measured."}, "notes": ["BoltzTraP2 interpolated the bands from 2871 irreducible k-points. The sums over the Fermi surface are at 300 K, without spin–orbit coupling. The plasma frequency is Drude's, unscreened. All electrons are taken to have one mean free path λ, which isn't calculated. Correlations that make electrons heavier are left out."], "structure": {"cell": {"a": 10.575, "b": 4.082, "c": 7.559, "beta": 116.91}, "sites": [["La", "4i", 0.3613, 0, 0.2416], ["Ru", "4i", 0.3774, 0, 0.79], ["Al", "2a", 0, 0, 0], ["Al", "4i", 0.1515, 0, 0.4358]], "relaxed_in": "r²SCAN", "starting_structure": "a calculated one from the Alexandria database"}, "values": {"plasma_frequency_eV": 3.01, "rms_fermi_velocity_1e5_m_per_s": 3.62, "resistivity_times_mean_free_path_1e-16_ohm_m2": 22.0, "lowest_plasma_frequency_eV": 2.37, "highest_plasma_frequency_eV": 3.69, "resistivity_times_mean_free_path_along_best_axis_1e-16_ohm_m2": 16.6, "resistivity_times_mean_free_path_along_worst_axis_1e-16_ohm_m2": 28.7}, "ground_state": {"method": "r²SCAN", "program": "dft", "energy_above_hull_meV_per_atom": 29, "magnetic_order": "none"}, "notes_on_the_results": {"notes": ["The plasma frequency is 3.69 eV along b, 2.83 along a and 2.37 normal to the ab plane, with a root mean square of 3.01. On their own k-mesh, these sums have 0.55 states per eV and atom at the Fermi level.", "The resistivity times λ is 16.6 × 10⁻¹⁶ Ω m² along b, 24.2 at 4° from a and 28.7 at 4° from the normal to the ab plane, with a harmonic mean of 22.0."]}, "run_times": {"this_property": ["r²SCAN single point with band energies, 8 runs (7 atoms, 360 k-points): from 10 s (bands at 137 k-points) to 19 s (bands at 1,435 k-points) on 16 vCPUs (AMD EPYC), summing to 1.8 min.", "BoltzTraP2, band interpolation and Boltzmann transport, 4 runs (7 atoms, 5 bands): from 3 s (137 irreducible k-points) to 39 s (2,871 irreducible k-points) on 4 vCPUs (AMD EPYC), summing to 51 s.", "Together these used 32 vCPU-minutes."]}}